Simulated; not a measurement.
{"material": "amorphous HfSiO₄", "defect": "Ir in place of Hf", "method": "These results are calculated by density functional theory, in the hybrid HSE06 unless a key names another functional. The film is modelled by 6 periodic cells, with no surface, which were chosen from 8 for a low energy, a wide gap and few dangling bonds. First the learned potential PET-MAD-S 1.6 quenched them from the melt at about 70 K/ps, with springs to keep hot anions from pairing. r²SCAN then aged each by keeping whichever of over 100 local disturbances lowered it, and r²SCAN+rVV10 relaxed it to zero stress. Plain r²SCAN then relaxed its atoms once more. Each site is a random Hf atom of a cell. The film only relaxes about the defect, and isn't melted or annealed with it, so an impurity that was there during growth may be bonded otherwise. Our plane-wave PAW DFT code relaxed each charge at fixed volume and spin, first in r²SCAN (500 eV) from distorted starts and from the neighbouring charges' structures, and then in HSE06 (450 eV) from the best of those, at Γ. Spin–orbit coupling and zero-point motion are left out. Charged cells have Kumagai and Oba's correction, and vertical levels that of Gake et al., both in our own code, with the film's dielectric constants from perturbation theory in r²SCAN, at Γ in one to three of its cells.", "known_error": "In our tests, mostly on vacancies, H and main-group guests in oxides and nitrides, a site's thermodynamic level in HSE06 moved by 0.05 eV in VASP at the same structures (root mean square), by 0.2 in a cell four times as large, and by 0.2 with 60% more starts, which moved a mean of six sites by 0.1. Most hardly moved, and a few by 1 eV or more. Those starts moved HSE06's vertical levels by 0.4 eV, and formation energies in both HSE06 and r²SCAN by 0.2, apart from two sites in Si₃N₄. Where we compared them, HSE06's gaps of such cells lay from about 1.5 eV under measured ones (SiO₂ and AlN) to about 1 over (Nb₂O₅), so whether a level near an edge is in a real film's gap isn't settled.", "check_against_measurements": "In HSE06, eleven vertical levels in amorphous oxides were 0.9 eV from measured absorption, photoemission and detrapping energies (root mean square), which misses our bar of 0.6, though an absorption also has the attraction that these leave out. The error in a change was 1.2 eV, against 2.1 for predicting none. HSE06's thermodynamic levels in two silicate glasses failed against redox potentials in melts: under 80% of pairs were in order, and changes were worse than predicting none. A melt compensates each charge and these cells don't, and the errors follow the defect's charge, by about 1 eV for each unit.", "definitions": "A level is the Fermi level at which two relaxed charges are equal in energy, whatever barrier lies between them. A vertical level keeps the atoms of its first charge, and has no attraction between electron and hole. Each method's edges are its own highest filled and lowest empty levels of the same cell with nothing added. They can be tail states, and they and the film's own traps can lie on the miscoordinated atoms that a fast quench leaves. U is the level at which a charge gains an electron less that at which it loses one. It is given only at sites where every carrier is on or beside the defect, and the spin on the Ir changes in both steps with no bond between anions made or broken, so its mean needn't be the difference of the mean levels. A carrier counts as spread if under about half of it lies in a sphere of 15 atoms' volume. So small a cell can't hold a shallow, hydrogen-like state. A state with no unpaired electron is spin-restricted. Each method has its own state of each charge, which is the lowest that it found, except that one with a spread carrier has to be 0.7 eV lower to count, and one with a carrier trapped elsewhere 0.5 eV. Charges that weren't tried can be lower, as the film itself can trap further carriers. A bond is any contact within 0.45 Å of the covalent radii's sum that no third atom bridges at over 80°. Formation energies have the Fermi level at the method's own valence edge, and exchange atoms with fcc Ir and hcp Hf. They leave out what the glass itself gained, where undoing the defect shows a gain. If the Ir held all the change, its formal valence would be the charge plus 4. An atom's spin or share is that in its Voronoi cell.", "charges_tried": ["+1", "0", "−1", "−2", "−3"], "site": "6 of 6", "place_angstrom": [3.26, 10.63, 8.06], "bonds_of_the_Hf_that_was_there_in_r2scan": "O at 1.94, O at 1.95, O at 2.14, O at 2.15, O at 2.23, O at 2.24 Å", "the_host_cells_atoms_by_number_of_bonds_in_r2scan": {"Hf": {"5": 3, "6": 12, "7": 3}, "O": {"2": 36, "3": 36}, "Si": {"4": 18}}, "structure_before_relaxing_made_from_the_r2scan_host": {"lattice_angstrom": [[11.503, -0.005, 0.246], [-0.005, 11.708, -0.087], [0.246, -0.087, 11.244]], "positions_angstrom": {"Hf1": [4.73, 9.12, 5.4], "Hf2": [11.22, 11.03, 1.56], "Hf3": [6.1, 2.56, 10.02], "Hf4": [11.15, 4.14, 5.41], "Hf5": [0.31, 0.24, 9.45], "Hf6": [7.0, 9.18, 3.42], "Hf7": [7.96, 3.81, 1.02], "Hf8": [5.01, 0.48, 4.88], "Hf9": [8.44, 10.36, 5.98], "Hf10": [10.75, 2.57, 1.66], "Hf11": [3.76, 6.9, 3.51], "Hf12": [0.2, 5.58, 2.58], "Hf13": [6.19, 4.19, 4.73], "Hf14": [1.15, 3.53, 7.86], "Hf15": [9.31, 4.44, 9.1], "Hf16": [8.78, 1.14, 3.91], "Hf17": [2.84, 3.65, 4.81], "O18": [5.08, 11.12, 8.54], "O19": [7.39, 2.62, 5.31], "O20": [8.07, 10.08, 10.47], "O21": [9.92, 3.2, 11.4], "O22": [4.56, 1.51, 2.3], "O23": [4.51, 2.45, 4.93], "O24": [8.38, 10.76, 4.04], "O25": [1.13, 10.72, 4.95], "O26": [1.14, 11.14, 7.56], "O27": [5.47, 7.88, 3.83], "O28": [8.85, 7.53, 6.06], "O29": [4.18, 7.17, 1.52], "O30": [2.45, 2.82, 10.64], "O31": [10.13, 10.99, 9.15], "O32": [10.37, 10.15, 6.42], "O33": [10.85, 6.95, 7.58], "O34": [1.98, 6.53, 2.33], "O35": [0.61, 4.25, 0.92], "O36": [5.68, 4.45, 6.58], "O37": [0.27, 2.0, 8.65], "O38": [9.81, 2.66, 5.28], "O39": [4.0, 8.75, 7.37], "O40": [4.64, 1.43, 10.72], "O41": [2.02, 6.72, 7.61], "O42": [6.63, 2.12, 0.71], "O43": [2.31, 2.56, 3.18], "O44": [0.53, 8.11, 9.31], "O45": [8.84, 2.58, 2.45], "O46": [6.76, 9.24, 5.72], "O47": [8.51, 5.93, 8.13], "O48": [2.34, 0.88, 1.07], "O49": [6.34, 3.58, 2.67], "O50": [1.36, 5.11, 4.4], "O51": [9.48, 10.23, 1.32], "O52": [10.56, 0.79, 2.93], "O53": [6.78, 1.02, 3.3], "O54": [6.97, 9.44, 1.51], "O55": [10.72, 6.71, 1.57], "O56": [3.85, 10.98, 6.02], "O57": [3.78, 7.14, 5.62], "O58": [7.65, 5.52, 4.67], "O59": [10.01, 5.72, 10.44], "O60": [7.64, 3.94, 10.27], "O61": [2.98, 5.41, 11.24], "O62": [4.44, 6.16, 8.07], "O63": [8.8, 0.68, 6.1], "O64": [1.87, 8.01, 0.22], "O65": [6.29, 0.24, 6.39], "O66": [1.07, 8.8, 6.71], "O67": [2.98, 0.01, 3.55], "O68": [2.47, 0.39, 9.62], "O69": [3.12, 4.03, 7.05], "O70": [11.27, 0.98, 0.4], "O71": [0.74, 10.19, 10.8], "O72": [3.01, 9.03, 3.99], "O73": [6.84, 1.36, 8.74], "O74": [4.89, 3.74, 9.03], "O75": [7.73, 10.74, 7.99], "O76": [4.26, 5.01, 4.05], "O77": [1.16, 2.95, 5.82], "O78": [8.34, 5.67, 1.42], "O79": [8.46, 7.83, 3.58], "O80": [10.28, 5.95, 4.47], "O81": [1.17, 4.69, 9.47], "O82": [10.96, 4.36, 7.49], "O83": [5.42, 10.47, 3.91], "O84": [8.8, 7.98, 0.19], "O85": [8.98, 8.61, 8.41], "O86": [11.08, 3.72, 3.33], "O87": [8.7, 2.96, 7.78], "O88": [1.09, 10.15, 2.43], "O89": [2.82, 9.36, 9.46], "Si90": [2.98, 1.28, 2.51], "Si91": [8.6, 2.3, 6.36], "Si92": [3.53, 7.18, 7.22], "Si93": [1.56, 8.88, 10.3], "Si94": [0.46, 10.25, 6.33], "Si95": [6.07, 2.03, 2.23], "Si96": [6.41, 0.03, 7.99], "Si97": [2.75, 6.85, 0.89], "Si98": [9.26, 7.24, 7.6], "Si99": [3.07, 1.34, 10.81], "Si100": [0.71, 7.64, 7.78], "Si101": [1.84, 4.31, 10.87], "Si102": [9.43, 6.55, 0.59], "Si103": [4.55, 4.57, 7.71], "Si104": [8.79, 6.67, 4.64], "Si105": [8.82, 10.08, 9.07], "Si106": [8.27, 9.43, 0.6], "Si107": [2.06, 10.32, 3.7], "Ir108": [3.26, 10.63, 8.06]}}, "gap_in_hse06_ev": 5.85, "gap_in_r2scan_ev": 4.68, "levels": [{"charges": "+1/0", "above_valence_edge_in_hse06_ev": 1.84, "below_conduction_edge_in_hse06_ev": 4.01, "above_valence_edge_in_r2scan_ev": 1.25}, {"charges": "0/−1", "above_valence_edge_in_hse06_ev": 2.52, "below_conduction_edge_in_hse06_ev": 3.33, "above_valence_edge_in_r2scan_ev": 1.91}, {"charges": "−1/−2", "above_valence_edge_in_hse06_ev": 3.5, "below_conduction_edge_in_hse06_ev": 2.35, "above_valence_edge_in_r2scan_ev": 2.56}, {"charges": "−2/−3", "above_valence_edge_in_hse06_ev": 4.6, "below_conduction_edge_in_hse06_ev": 1.25, "above_valence_edge_in_r2scan_ev": 3.75}], "vertical_levels": [{"from_charge": "+1", "to_charge": "0", "above_valence_edge_in_hse06_ev": 3.4, "below_conduction_edge_in_hse06_ev": 2.46}, {"from_charge": "0", "to_charge": "+1", "above_valence_edge_in_hse06_ev": 0.15, "below_conduction_edge_in_hse06_ev": 5.71}, {"from_charge": "0", "to_charge": "−1", "above_valence_edge_in_hse06_ev": 3.49, "below_conduction_edge_in_hse06_ev": 2.37}, {"from_charge": "−1", "to_charge": "0", "above_valence_edge_in_hse06_ev": 1.58, "below_conduction_edge_in_hse06_ev": 4.28}, {"from_charge": "−2", "to_charge": "−1", "above_valence_edge_in_hse06_ev": 2.1, "below_conduction_edge_in_hse06_ev": 3.75}, {"from_charge": "−2", "to_charge": "−3", "above_valence_edge_in_hse06_ev": 5.58, "below_conduction_edge_in_hse06_ev": 0.28}, {"from_charge": "−3", "to_charge": "−2", "above_valence_edge_in_hse06_ev": 3.66, "below_conduction_edge_in_hse06_ev": 2.19}], "u_by_charge_in_hse06_ev": {"0": 0.68, "−1": 0.98, "−2": 1.1}, "states_in_hse06": [{"charge": "+1", "unpaired_electrons": 2, "carriers": "on or beside the defect", "lowest_of_the_charges_tried_at_fermi_levels": "below 1.84 eV", "formation_energy_in_r2scan_ev": 9.36, "correction_included_in_hse06_ev": -0.03, "bonds_of_the_added_Ir": "O at 1.83, O at 1.88, O at 1.95, O at 2.02, O at 2.06, O at 2.12 Å", "atoms_with_most_spin": [{"atom": "Ir108", "spin": 1.05}, {"atom": "O56", "spin": 0.59, "from_the_added_atom_angstrom": 1.8, "bonds": "Ir at 1.83, Hf at 2.29 Å"}, {"atom": "O89", "spin": 0.21, "from_the_added_atom_angstrom": 1.9, "bonds": "Si at 1.61, Ir at 1.88 Å"}], "unpaired_electrons_tried_in_either_method": [0, 2, 4], "starts": {"HSE06": 1, "r²SCAN": 10}, "largest_force_ev_per_angstrom": 0.006, "relaxed_positions_of_atoms_that_moved_over_0.15_angstrom": {"Hf1": [4.72, 9.32, 5.51], "Hf6": [6.94, 9.35, 3.46], "Hf8": [5.61, 0.97, 4.95], "Hf11": [3.72, 7.08, 3.55], "Hf13": [6.08, 4.37, 4.68], "Hf15": [9.24, 4.51, 8.98], "Hf16": [8.98, 1.09, 3.85], "O18": [5.19, 10.64, 8.74], "O19": [7.04, 2.58, 5.4], "O25": [1.22, 10.84, 5.09], "O26": [1.24, 10.75, 7.79], "O27": [5.38, 8.14, 3.83], "O28": [8.96, 7.7, 6.04], "O32": [10.45, 10.36, 6.52], "O33": [10.83, 6.84, 7.7], "O36": [5.59, 4.6, 6.54], "O37": [0.41, 1.86, 8.54], "O38": [9.56, 2.69, 5.24], "O39": [3.83, 8.81, 7.43], "O41": [2.01, 6.64, 7.4], "O44": [0.82, 8.19, 9.12], "O45": [8.94, 2.46, 2.36], "O47": [8.43, 6.0, 8.01], "O52": [10.73, 0.76, 2.95], "O53": [6.93, 1.07, 3.26], "O54": [6.95, 9.61, 1.56], "O56": [3.65, 11.08, 6.53], "O57": [3.99, 7.25, 5.68], "O63": [8.56, 0.67, 6.02], "O65": [6.01, 0.35, 6.74], "O66": [0.88, 8.63, 6.42], "O67": [2.86, -0.02, 3.45], "O72": [2.99, 9.11, 4.12], "O73": [6.9, 1.07, 9.06], "O79": [8.35, 7.94, 3.61], "O83": [5.39, 10.78, 4.21], "O87": [8.46, 2.99, 7.74], "O88": [0.96, 10.02, 2.58], "O89": [3.07, 9.52, 9.8], "Si91": [8.38, 2.29, 6.33], "Si96": [6.36, -0.16, 8.22], "Si100": [0.73, 7.58, 7.64], "Ir108": [3.3, 10.57, 8.25]}}, {"charge": "0", "unpaired_electrons": 1, "carriers": "on or beside the defect", "lowest_of_the_charges_tried_at_fermi_levels": "above 1.84 eV and below 2.52 eV", "formation_energy_in_r2scan_ev": 10.61, "bonds_of_the_added_Ir": "O at 1.88, O at 1.95, O at 2.01, O at 2.08, O at 2.13, O at 2.15 Å", "atoms_with_most_spin": [{"atom": "Ir108", "spin": 0.68}, {"atom": "O89", "spin": 0.12, "from_the_added_atom_angstrom": 1.9, "bonds": "Si at 1.61, Ir at 1.88 Å"}], "other_minima": [{"uncorrected_energy_over_this_in_hse06_ev": 0.56, "unpaired_electrons": 3}], "unpaired_electrons_tried_in_either_method": [1, 3, 5], "starts": {"HSE06": 2, "r²SCAN": 15}, "largest_force_ev_per_angstrom": 0.036, "relaxed_positions_of_atoms_that_moved_over_0.15_angstrom": {"O18": [5.16, 10.68, 8.45], "O19": [7.23, 2.65, 5.41], "O26": [1.22, 10.82, 7.67], "O32": [10.36, 10.31, 6.47], "O33": [10.76, 6.89, 7.91], "O36": [5.6, 4.58, 6.59], "O37": [0.31, 1.9, 8.53], "O38": [9.67, 2.77, 5.23], "O39": [3.7, 8.81, 7.32], "O41": [1.91, 6.61, 7.37], "O44": [0.93, 8.25, 9.12], "O56": [3.85, 11.1, 6.13], "O62": [4.29, 6.21, 8.12], "O64": [2.03, 8.0, 0.13], "O66": [0.78, 8.61, 6.44], "O68": [2.52, 0.46, 9.48], "O73": [6.58, 1.31, 8.68], "O89": [3.11, 9.71, 9.76], "Si93": [1.78, 8.97, 10.29]}}, {"charge": "−1", "unpaired_electrons": 0, "carriers": "on or beside the defect", "lowest_of_the_charges_tried_at_fermi_levels": "above 2.52 eV and below 3.50 eV", "formation_energy_in_r2scan_ev": 12.52, "correction_included_in_hse06_ev": 0.27, "bonds_of_the_added_Ir": "O at 1.95, O at 1.99, O at 2.02, O at 2.19, O at 2.19, O at 2.24 Å", "other_minima": [{"uncorrected_energy_over_this_in_hse06_ev": 0.32, "unpaired_electrons": 2}, {"uncorrected_energy_over_this_in_hse06_ev": 0.37, "unpaired_electrons": 2}], "unpaired_electrons_tried_in_either_method": [0, 2, 4], "starts": {"HSE06": 3, "r²SCAN": 18}, "largest_force_ev_per_angstrom": 0.037, "relaxed_positions_of_atoms_that_moved_over_0.15_angstrom": {"Hf9": [8.39, 10.5, 6.02], "O18": [5.21, 10.64, 8.49], "O19": [7.21, 2.64, 5.42], "O26": [1.13, 10.84, 7.67], "O28": [8.93, 7.4, 6.13], "O33": [10.79, 6.88, 7.91], "O36": [5.6, 4.59, 6.57], "O38": [9.64, 2.82, 5.21], "O39": [3.73, 8.82, 7.31], "O41": [1.94, 6.65, 7.4], "O44": [0.9, 8.28, 9.14], "O65": [6.41, 0.11, 6.4], "O66": [0.77, 8.62, 6.44], "O73": [6.58, 1.3, 8.68], "O89": [3.16, 9.63, 9.82], "Si93": [1.79, 9.0, 10.29], "Si96": [6.33, -0.13, 8.02]}}, {"charge": "−2", "unpaired_electrons": 1, "carriers": "on or beside the defect", "lowest_of_the_charges_tried_at_fermi_levels": "above 3.50 eV and below 4.60 eV", "formation_energy_in_r2scan_ev": 15.08, "correction_included_in_hse06_ev": 0.78, "bonds_of_the_added_Ir": "O at 1.93, O at 2.01, O at 2.04, O at 2.17 Å", "atoms_with_most_spin": [{"atom": "Ir108", "spin": 0.81}, {"atom": "O89", "spin": 0.11, "from_the_added_atom_angstrom": 1.9, "bonds": "Si at 1.59, Ir at 1.93 Å"}], "other_minima": [{"uncorrected_energy_over_this_in_hse06_ev": 0.22, "unpaired_electrons": 1}], "unpaired_electrons_tried_in_either_method": [1, 3], "starts": {"HSE06": 2, "r²SCAN": 22}, "largest_force_ev_per_angstrom": 0.037, "relaxed_positions_of_atoms_that_moved_over_0.15_angstrom": {"Hf1": [4.83, 9.56, 5.76], "Hf3": [6.08, 2.21, 9.98], "Hf6": [6.93, 9.21, 3.59], "Hf7": [7.9, 3.69, 0.9], "Hf8": [5.46, 0.81, 5.0], "Hf9": [8.6, 10.52, 5.95], "Hf11": [3.72, 7.05, 3.71], "Hf13": [6.1, 4.24, 4.52], "Hf14": [1.07, 3.16, 7.89], "Hf15": [9.41, 4.12, 9.13], "Hf17": [2.87, 3.87, 4.89], "O18": [5.26, 10.26, 7.83], "O19": [7.15, 2.39, 5.27], "O23": [4.58, 2.6, 4.75], "O27": [5.37, 8.0, 4.19], "O28": [8.91, 7.33, 6.2], "O29": [4.12, 7.28, 1.72], "O30": [3.13, 3.36, 11.11], "O31": [10.25, 10.69, 9.26], "O33": [10.91, 6.91, 7.82], "O34": [1.83, 6.83, 2.39], "O36": [5.57, 4.42, 6.39], "O37": [-0.38, 1.98, 8.59], "O38": [9.52, 2.96, 5.18], "O39": [4.09, 8.06, 6.78], "O40": [4.47, 1.24, 10.63], "O41": [1.96, 6.64, 7.8], "O42": [6.59, 1.94, 0.65], "O43": [2.35, 2.68, 3.3], "O44": [0.77, 8.28, 9.42], "O45": [8.86, 2.5, 2.28], "O46": [6.95, 9.35, 5.75], "O47": [8.61, 5.63, 8.14], "O48": [2.13, 1.25, 1.08], "O49": [6.36, 3.5, 2.53], "O50": [1.24, 5.05, 4.29], "O51": [9.58, 10.1, 1.3], "O54": [7.02, 9.47, 1.65], "O55": [10.59, 6.61, 1.52], "O56": [4.02, 11.59, 5.99], "O57": [3.17, 6.04, 5.58], "O60": [7.61, 3.65, 10.19], "O61": [2.68, 5.9, 11.19], "O62": [4.27, 5.77, 8.1], "O63": [9.06, 0.8, 5.94], "O64": [2.21, 8.52, 0.26], "O65": [6.71, 0.19, 6.5], "O67": [2.8, 0.01, 3.35], "O68": [1.98, 1.48, 9.65], "O69": [3.12, 3.64, 7.06], "O70": [11.02, 0.94, 0.39], "O71": [0.98, 10.46, 10.81], "O72": [3.01, 9.13, 4.18], "O73": [6.66, 0.65, 9.08], "O74": [5.09, 3.32, 8.76], "O75": [7.96, 10.49, 7.99], "O76": [4.41, 5.09, 3.76], "O78": [8.21, 5.55, 1.34], "O79": [8.41, 7.86, 3.74], "O81": [1.33, 4.33, 9.47], "O83": [5.5, 10.68, 4.08], "O84": [8.67, 7.88, 0.26], "O85": [8.96, 8.31, 8.66], "O87": [8.45, 2.81, 7.75], "O88": [0.95, 10.05, 2.57], "O89": [2.98, 9.78, 9.29], "Si91": [8.47, 2.31, 6.27], "Si92": [3.39, 6.67, 7.06], "Si93": [1.84, 9.21, 10.23], "Si96": [6.51, -0.45, 7.97], "Si97": [2.68, 7.18, 1.01], "Si98": [9.3, 7.02, 7.74], "Si99": [2.99, 1.75, 10.88], "Si100": [0.76, 7.67, 7.92], "Si101": [1.98, 4.49, 10.92], "Si102": [9.32, 6.44, 0.53], "Si103": [4.55, 4.26, 7.61], "Si105": [8.92, 9.83, 9.17], "Ir108": [3.32, 10.85, 7.73]}}, {"charge": "−3", "unpaired_electrons": 0, "carriers": "on or beside the defect", "lowest_of_the_charges_tried_at_fermi_levels": "above 4.60 eV", "formation_energy_in_r2scan_ev": 18.83, "correction_included_in_hse06_ev": 1.7, "bonds_of_the_added_Ir": "O at 1.99, O at 2.04, O at 2.08, O at 2.20 Å", "unpaired_electrons_tried_in_either_method": [0, 2, 4], "starts": {"HSE06": 1, "r²SCAN": 16}, "largest_force_ev_per_angstrom": 0.027, "relaxed_positions_of_atoms_that_moved_over_0.15_angstrom": {"Hf1": [4.7, 9.66, 5.79], "Hf3": [6.09, 2.2, 9.97], "Hf6": [6.89, 9.21, 3.64], "Hf7": [7.91, 3.69, 0.89], "Hf8": [5.47, 0.84, 5.02], "Hf9": [8.58, 10.55, 5.95], "Hf11": [3.71, 7.06, 3.72], "Hf13": [6.1, 4.26, 4.5], "Hf14": [1.11, 3.12, 7.91], "Hf15": [9.45, 4.1, 9.14], "Hf17": [2.89, 3.87, 4.9], "O18": [5.26, 10.26, 7.82], "O19": [7.17, 2.42, 5.27], "O23": [4.61, 2.65, 4.72], "O27": [5.35, 7.99, 4.15], "O28": [8.92, 7.32, 6.22], "O29": [4.07, 7.3, 1.73], "O30": [3.13, 3.4, 11.09], "O31": [10.21, 10.71, 9.29], "O33": [10.94, 6.89, 7.83], "O34": [1.8, 6.83, 2.41], "O36": [5.58, 4.46, 6.38], "O37": [-0.39, 1.98, 8.6], "O38": [9.53, 3.0, 5.19], "O39": [4.17, 8.01, 6.72], "O40": [4.46, 1.28, 10.63], "O41": [2.0, 6.7, 7.83], "O42": [6.59, 1.94, 0.64], "O43": [2.36, 2.69, 3.3], "O44": [0.75, 8.33, 9.41], "O45": [8.87, 2.52, 2.28], "O46": [6.95, 9.39, 5.74], "O47": [8.65, 5.62, 8.15], "O48": [2.13, 1.3, 1.06], "O49": [6.36, 3.51, 2.51], "O50": [1.25, 5.05, 4.29], "O54": [7.0, 9.47, 1.68], "O55": [10.58, 6.6, 1.54], "O56": [4.06, 11.73, 5.97], "O57": [3.15, 6.01, 5.61], "O60": [7.62, 3.64, 10.19], "O61": [2.65, 5.93, 11.19], "O62": [4.28, 5.76, 8.11], "O63": [9.09, 0.83, 5.93], "O64": [2.13, 8.53, 0.3], "O65": [6.75, 0.22, 6.52], "O67": [2.75, 0.01, 3.3], "O68": [1.96, 1.53, 9.63], "O69": [3.14, 3.63, 7.06], "O70": [11.02, 0.95, 0.39], "O71": [0.95, 10.48, 10.82], "O72": [2.98, 9.16, 4.19], "O73": [6.68, 0.62, 9.11], "O74": [5.13, 3.33, 8.74], "O75": [7.95, 10.47, 8.0], "O76": [4.4, 5.11, 3.75], "O78": [8.2, 5.54, 1.34], "O79": [8.42, 7.88, 3.76], "O81": [1.32, 4.35, 9.46], "O82": [11.0, 4.21, 7.54], "O83": [5.49, 10.7, 4.09], "O84": [8.65, 7.87, 0.28], "O85": [9.0, 8.3, 8.67], "O87": [8.46, 2.82, 7.76], "O88": [0.91, 10.04, 2.57], "O89": [3.0, 9.8, 9.36], "Si90": [2.89, 1.41, 2.52], "Si91": [8.48, 2.34, 6.27], "Si92": [3.42, 6.67, 7.07], "Si93": [1.85, 9.23, 10.23], "Si96": [6.5, -0.45, 7.98], "Si97": [2.64, 7.2, 1.03], "Si98": [9.33, 7.0, 7.75], "Si99": [2.99, 1.79, 10.86], "Si100": [0.77, 7.7, 7.92], "Si101": [1.96, 4.51, 10.91], "Si102": [9.32, 6.44, 0.54], "Si103": [4.57, 4.27, 7.6], "Si105": [8.9, 9.82, 9.18], "Ir108": [3.31, 10.85, 7.7]}}]}